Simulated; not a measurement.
{"formula": "FeAl2O4", "space_group": "I4_1/amd", "property": "infrared spectrum", "method": {"name": "r²SCAN+U (U = 2.5 eV on Fe), from the harmonic vibrations at Γ and the Born charges, with those charges from Berry phases, and with the electronic permittivity in HSE06", "program": "dft", "known_error": "In our tests of r²SCAN on 200 measured infrared and Raman lines of 41 crystals, half of the frequencies were within 1.6% and nine in ten within 7%, soft ones worst, but no intensity was compared with a measurement; none of those tests was on a magnet."}, "notes": ["In our tests HSE06's electronic permittivity was 5% below the measured one in MnO, and 7 to 25% below PBEsol+U's in four oxides.", "By symmetry, the optical modes are 2A1g + 3B1g + B2g + 4Eg, seen in Raman spectra alone; 4A2u + 6Eu, seen in infrared spectra alone; and 2A1u + A2g + 2B1u + 4B2u, seen in neither.", "The lines are at their harmonic, transverse frequencies. Stability away from Γ wasn't calculated. Intensities are areas, averaged over directions and for a mole of the formula as it's written. A relative one has the largest as 100, and is null where symmetry forbids the line. Brackets give the direction of the field that is absorbed. Only the main shares of the kinetic energy are given. A line with no motion named may still stretch bonds.", "The remaining notes are on the crystal's structure and ground state.", "In our tests on oxides, the gap in r²SCAN with a U missed measured ones by 0.5 eV on average, and was about as often too wide as too narrow.", "r²SCAN+U can choose the wrong magnetic order, or give one to a crystal that really has none.", "With a U, an order of the d orbitals can distort a crystal far more than it really does."], "caution": "The crystal's structure or ground state is in some doubt; see the notes after the results.", "structure": {"origin_choice": 2, "cell": {"a": 5.716, "c": 8.294}, "sites": [["Fe", "4a", 0, 0.75, 0.125], ["Al", "8d", 0, 0, 0.5], ["O", "16h", 0, 0.0284, 0.2682]], "relaxed_in": "r²SCAN+U (U = 2.5 eV on Fe)", "starting_structure": "a calculated one from the Materials Project"}, "values": {"infrared_active_lines": 10, "strongest_line_cm-1": 463, "its_intensity_km_per_mol": 2120, "total_intensity_km_per_mol": 5507, "highest_polar_longitudinal_frequency_cm-1": 823, "lines": [{"frequency_cm-1": 176, "symmetry": "Eg", "relative_intensity": null, "raman_active": true, "kinetic_energy": "Fe 96%"}, {"frequency_cm-1": 181, "symmetry": "Eu (⊥ c)", "relative_intensity": 15, "raman_active": false, "kinetic_energy": "Fe 58%, O 25%, Al 17%"}, {"frequency_cm-1": 216, "symmetry": "B1g", "relative_intensity": null, "raman_active": true, "kinetic_energy": "Fe 88%"}, {"frequency_cm-1": 252, "symmetry": "A2u (∥ c)", "relative_intensity": 0, "raman_active": false, "kinetic_energy": "Fe 54%, Al 25%, O 22%"}, {"frequency_cm-1": 255, "symmetry": "Eu (⊥ c)", "relative_intensity": 0, "raman_active": false, "kinetic_energy": "Al 78%, O 22%"}, {"frequency_cm-1": 260, "symmetry": "B1u", "relative_intensity": null, "raman_active": false, "kinetic_energy": "Al 79%, O 21%"}, {"frequency_cm-1": 335, "symmetry": "Eg", "relative_intensity": null, "raman_active": true, "kinetic_energy": "O 100%"}, {"frequency_cm-1": 341, "symmetry": "A2g", "relative_intensity": null, "raman_active": false, "kinetic_energy": "O 100%"}, {"frequency_cm-1": 386, "symmetry": "A1u", "relative_intensity": null, "raman_active": false, "kinetic_energy": "Al 100%"}, {"frequency_cm-1": 388, "symmetry": "B2u", "relative_intensity": null, "raman_active": false, "kinetic_energy": "Al 100%"}, {"frequency_cm-1": 405, "symmetry": "A1g", "relative_intensity": null, "raman_active": true, "kinetic_energy": "O 100%"}, {"frequency_cm-1": 412, "symmetry": "B2g", "relative_intensity": null, "raman_active": true, "kinetic_energy": "O 100%"}, {"frequency_cm-1": 434, "symmetry": "Eu (⊥ c)", "relative_intensity": 12, "raman_active": false, "kinetic_energy": "O 72%, Al 28%", "motion": "stretches Al–O"}, {"frequency_cm-1": 463, "symmetry": "Eu (⊥ c)", "relative_intensity": 100, "raman_active": false, "kinetic_energy": "Al 58%, O 40%", "motion": "stretches Al–O"}, {"frequency_cm-1": 465, "symmetry": "B1u", "relative_intensity": null, "raman_active": false, "kinetic_energy": "O 79%, Al 21%", "motion": "stretches Al–O"}, {"frequency_cm-1": 468, "symmetry": "A2u (∥ c)", "relative_intensity": 59, "raman_active": false, "kinetic_energy": "Al 54%, O 43%", "motion": "stretches Al–O"}, {"frequency_cm-1": 469, "symmetry": "Eg", "relative_intensity": null, "raman_active": true, "kinetic_energy": "O 97%"}, {"frequency_cm-1": 522, "symmetry": "B1g", "relative_intensity": null, "raman_active": true, "kinetic_energy": "O 91%"}, {"frequency_cm-1": 553, "symmetry": "A2u (∥ c)", "relative_intensity": 2, "raman_active": false, "kinetic_energy": "Al 54%, O 35%"}, {"frequency_cm-1": 554, "symmetry": "Eu (⊥ c)", "relative_intensity": 24, "raman_active": false, "kinetic_energy": "Al 57%, O 35%"}, {"frequency_cm-1": 584, "symmetry": "B2u", "relative_intensity": null, "raman_active": false, "kinetic_energy": "O 99%"}, {"frequency_cm-1": 584, "symmetry": "A1u", "relative_intensity": null, "raman_active": false, "kinetic_energy": "O 100%", "motion": "stretches Al–O"}, {"frequency_cm-1": 617, "symmetry": "Eu (⊥ c)", "relative_intensity": 30, "raman_active": false, "kinetic_energy": "O 69%, Al 31%", "motion": "stretches Al–O"}, {"frequency_cm-1": 650, "symmetry": "B1g", "relative_intensity": null, "raman_active": true, "kinetic_energy": "O 97%"}, {"frequency_cm-1": 651, "symmetry": "B2u", "relative_intensity": null, "raman_active": false, "kinetic_energy": "Al 99%", "motion": "stretches Al–O"}, {"frequency_cm-1": 651, "symmetry": "Eg", "relative_intensity": null, "raman_active": true, "kinetic_energy": "O 99%"}, {"frequency_cm-1": 652, "symmetry": "A2u (∥ c)", "relative_intensity": 17, "raman_active": false, "kinetic_energy": "O 63%, Al 36%", "motion": "stretches Al–O"}, {"frequency_cm-1": 771, "symmetry": "B2u", "relative_intensity": null, "raman_active": false, "kinetic_energy": "O 100%", "motion": "stretches Fe–O"}, {"frequency_cm-1": 784, "symmetry": "A1g", "relative_intensity": null, "raman_active": true, "kinetic_energy": "O 100%", "motion": "stretches Fe–O and Al–O"}]}, "ground_state": {"method": "r²SCAN+U", "program": "dft", "energy_above_hull_meV_per_atom": 0, "magnetic_order": "antiferromagnetic"}, "notes_on_the_results": {"notes": ["The Born charges, as means over directions and each element's atoms, are 2.30 for Fe, 3.03 for Al and −2.09 for O.", "The remaining notes are on the crystal's structure and ground state.", "The crystal's relaxation began in space group Fd-3m with 14 atoms in the primitive cell, and didn't keep that symmetry.", "The lowest calculated mixture of competing phases rests on the fitted energy of Fe, with which that metal's compounds are usually off by 0.1 eV for each of its atoms, and seldom by over 0.3. Alloys and other metal-rich compounds of Fe are left out in r²SCAN+U, and one of them might lower the mixture."]}, "run_times": {"this_property": ["r²SCAN+U finite-difference Γ-point phonons with their ground state (14 atoms, 5×5×5 k-mesh, spin-polarised): 4.2 min on 16 vCPUs (AMD EPYC).", "r²SCAN+U single point with Berry-phase polarisation, 6 runs (14 atoms, 5×5×5 k-mesh, spin-polarised): 35 s to 1.7 min each on 4 vCPUs (AMD EPYC), summing to 6.8 min.", "r²SCAN+U single point with Berry-phase polarisation, 3 runs (14 atoms, 5×5×5 k-mesh, spin-polarised): 31 to 40 s each on 16 vCPUs (AMD EPYC), summing to 1.8 min.", "HSE06 single point (14 atoms, 3×3×3 k-mesh, spin-polarised): 32 s on 16 vCPUs (AMD EPYC).", "HSE06 DFPT permittivity and Born charges with their ground state (14 atoms, 3×3×3 k-mesh, spin-polarised): 4.4 min on 16 vCPUs (AMD EPYC).", "Together these used 3.4 vCPU-hours."]}}